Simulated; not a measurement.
{"guest": "Al", "face": "NiSi₂(111)", "about": "Al in place of Ni, from the face inwards. That bears on whether it gathers at the face of a growing film of NiSi2, or is buried in it. The face was cut from the crystal with a = 5.44 Å, with Si outermost.", "method": "Plane-wave PAW DFT in VASP 6.6.1, with its usual datasets at 450 eV. rev-vdW-DF2 made the structures, from the proposals of the learned potential PET-MAD. RPBE, BEEF-vdW and r²SCAN+rVV10 are single points on those, with all lengths scaled to each one's own lattice. The face is an ideal one, in a small cell with no other defect, and energies are electronic unless they say otherwise. The slab is Ni16Si32, 10.9 Å thick with its lowest 16 atoms held, in a cell of 0.51 nm² by 24.5 Å. Its k-mesh is 3×3 for structures and 5×5 for energies, which are extrapolated from a Gaussian smearing of 0.2 eV, and have a dipole correction. The slab's runs have no spin, and each state was tested for a magnet from one start in rev-vdW-DF2. Against rev-vdW-DF2's, lengths are +0.8% in RPBE, +0.3% in BEEF-vdW, -1.0% in r²SCAN+rVV10. The guest is counted from solid Al, and the atom that it replaces from ferromagnetic solid Ni, which needn't be in equilibrium with this compound.", "search": "One Ni atom was replaced in each of 2 of its planes. At each site, PET-MAD relaxed 32 starts up to 1.5 Å off the site, and DFT the lowest one or two that stayed within 2.4 Å of it and left the other atoms on theirs. Any structure in which whole planes of the film had slid was set aside, even if lower, since these values are for the unfaulted film. The guest may be lower between the atoms, on top of the face, or where a neighbour has filled the site, none of which is sought here, and nor is any barrier.", "known_errors": ["Our check against measurements, mostly quoted ones, had only lone atoms in pure metals, with no halogen and only two on a lattice site. It added the interstitials' zero-point energies. For the deepest H's energy against the enthalpy of solution in the bulk, in 14 cases (H), rev-vdW-DF2 was off by a mean 0.11 eV (24% of their mean size), and by 21% in the changes between them, which met our mark. The first figure is 42% in RPBE, 52% in BEEF-vdW and 23% in r²SCAN+rVV10. For the face's state against the deepest, beside the enthalpy of segregation, in 15 cases (C, S, Si and H), rev-vdW-DF2 was off by a mean 0.29 eV (23% of their mean size), and by 56% in the changes between them, which missed our mark. The first figure is 25% in RPBE, 25% in BEEF-vdW and 30% in r²SCAN+rVV10. Those on a lattice site were off by 0.70 eV (50%) and 0.75 eV (79%), against measurements that we had marked beforehand as weak.", "In random samples, the differences between a case's states and tops moved by a mean 0.01 eV (1% of their mean size) and at most 0.10 eV, in 174 cases, with two more k-points each way in rev-vdW-DF2. Lone atoms' formation energies then moved by a mean 0.01 eV (1% of their mean size) and at most 0.14 eV, in 171 cases. The Bader charges' grid wasn't tested.", "Our DFT code, a second code with its own datasets, differed on the energies between states and tops by a mean 0.02 eV (1% of their mean size) and at most 0.14 eV, in 122 cases, and in r²SCAN+rVV10 by a mean 0.02 eV (1% of their mean size) and at most 0.15 eV, in 122 cases. It didn't repeat the formation energies.", "On lattice sites, a larger slab moved those differences in rev-vdW-DF2 by a mean 0.11 eV (13% of their mean size) and at most 0.53 eV, in 18 cases, and the formation energies by a mean 0.09 eV (5% of their mean size) and at most 0.59 eV, in 20 cases.", "Between the atoms, a larger slab moved those differences in rev-vdW-DF2 by a mean 0.08 eV (4% of their mean size) and at most 0.37 eV, in 9 cases, and the formation energies by a mean 0.05 eV (4% of their mean size) and at most 0.20 eV, in 9 cases.", "With three times the starts, on the same potential, 1 of 119 states and 1 of 15 tops were new or over 0.05 eV lower."], "sites": [{"site_under_the_outermost_atoms_Å": 0.7, "the_guest_lies": "in the site", "formation_energy_eV": {"rev-vdW-DF2": 1.82, "RPBE": 1.93, "BEEF-vdW": 1.89, "r²SCAN+rVV10": 2.14, "range": "0.32 eV, 16% of their mean size", "signs": "agree"}, "energy_over_that_at_3.8_Å_eV": {"rev-vdW-DF2": -1.02, "RPBE": -0.83, "BEEF-vdW": -0.84, "r²SCAN+rVV10": -1.29, "range": "0.46 eV, 46% of their mean size", "signs": "agree"}, "in_rev-vdW-DF2": {"move_off_the_site_Å": 0.8, "height_over_the_clean_face's_outermost_atoms_Å": 0.08, "nearest_neighbours_Å": {"Si": [2.49, 2.49, 2.49, 2.67, 2.67, 2.67, 2.95]}, "bader_charge_e": 1.58, "largest_move_of_a_film_atom_Å": 0.38, "it_and_its_neighbours_Å": "Al 0.00 0.00 0.08; Si -2.08 -1.36 0.23; Si 2.22 -1.12 0.23; Si -0.14 2.48 0.23; Si -1.86 1.20 -1.41; Si 1.97 1.00 -1.41; Si -0.12 -2.21 -1.41; Si 0.00 0.00 -2.87"}}, {"site_under_the_outermost_atoms_Å": 3.8, "the_guest_lies": "in the site", "formation_energy_eV": {"rev-vdW-DF2": 2.84, "RPBE": 2.76, "BEEF-vdW": 2.72, "r²SCAN+rVV10": 3.43, "range": "0.71 eV, 24% of their mean size", "signs": "agree"}, "in_rev-vdW-DF2": {"move_off_the_site_Å": 0.12, "height_over_the_clean_face's_outermost_atoms_Å": -3.69, "nearest_neighbours_Å": {"Si": [2.49, 2.49, 2.49, 2.49, 2.49, 2.49, 2.52, 2.53]}, "bader_charge_e": 1.86, "largest_move_of_a_film_atom_Å": 0.28, "it_and_its_neighbours_Å": "Al 0.00 0.00 -3.69; Si -2.03 -1.17 -2.85; Si 2.03 -1.17 -2.85; Si 0.00 2.34 -2.84; Si 2.00 1.16 -4.61; Si -2.00 1.16 -4.61; Si 0.00 -2.32 -4.61; Si 0.00 0.00 -6.21; Si 0.00 0.01 -1.16"}}], "doubts": ["Some of these results are doubtful; see the notes after them."], "notes_on_the_results": {"doubts": ["The state at 3.8 Å isn't the lowest that was found. A structure with one of the film's atoms moved by over 1.5 Å lies 0.49 eV lower, in rev-vdW-DF2 on the structures' mesh, and such structures weren't sought for themselves."]}, "run_times": ["a search with the learned potential PET-MAD, 3 runs (48 atoms): 31 to 63 s each on 16 vCPUs (AMD EPYC, Intel Xeon).", "rev-vdW-DF2 single point on a slab in our DFT code, 3 runs (48 atoms): 27 to 40 s each on 16 vCPUs (Intel Xeon).", "r²SCAN+rVV10 single point on a slab in our DFT code, 3 runs (48 atoms): 77 to 113 s each on 16 vCPUs (Intel Xeon)."]}